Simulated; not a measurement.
{"formula": "Hf3O", "space_group": "R-3c", "property": "electric field gradients and quadrupole couplings", "method": {"name": "r²SCAN", "program": "dft", "known_error": "In our tests on 74 crystals, 83 quadrupole couplings of various elements lay typically 10% from the measured ones, and within 25% four times in five, though small ones can be far off."}, "notes": ["The gradients are for atoms at rest. Vzz is the tensor's principal value of largest size. A coupling is the size of eQVzz/h, for the isotope's tabulated quadrupole moment Q (Stone, IAEA, INDC(NDS)-0833, 2021).", "Spin–orbit coupling is left out, which can move the gradients at and beside Hf. In our tests it moved some heavy elements' by next to nothing, and Bi's in Bi₂Se₃ by over half."], "caution": "Some of these results are doubtful; see the notes after them.", "values": {"sites": {"Hf": {"Vzz_1e21_V_per_m2": -7.49, "asymmetry": 0.62, "isotope": "177Hf", "quadrupole_coupling_size_MHz": 610, "highest_NQR_line_MHz": 125}, "O": {"Vzz_1e21_V_per_m2": -0.16, "asymmetry": 0.0, "Vzz_axis": "along c", "isotope": "17O", "quadrupole_coupling_size_MHz": 0.101, "highest_NQR_line_MHz": 0.03}}}, "structure": {"cell": {"a": 5.573, "c": 15.294}, "sites": [["Hf", "18e", 0.3381, 0, 0.25], ["O", "6b", 0, 0, 0]], "relaxed_in": "r²SCAN", "starting_structure": "a calculated one from the Alexandria database"}, "ground_state": {"method": "r²SCAN", "program": "dft", "energy_above_hull_meV_per_atom": 6, "magnetic_order": "none"}, "notes_on_the_results": {"notes": ["By Löwdin's projections, O's p orbital along the axis of Vzz holds 1.64 electrons, and the two across it 1.63 each on average. These counts move charge from anions to cations, so they compare only between sites with like neighbours, and to about 0.03 electron. In our tests an imbalance of under 0.2 electron followed the gradient poorly.", "At Hf, a coarser mesh of k-points may change the gradient by up to a quarter, or by 0.04 × 10²¹ V/m² where it is small."]}, "run_times": {"this_property": ["r²SCAN single point with electric field gradients, 2 runs (8 atoms): 13 s (12×12×12 k-mesh) and 14 s (15×15×15 k-mesh) on 16 vCPUs (AMD EPYC).", "r²SCAN single point (8 atoms, 9×9×9 k-mesh): 31 s on 4 vCPUs (AMD EPYC).", "Together these used 9.3 vCPU-minutes."]}}